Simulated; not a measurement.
{"formula": "YFe2GaC", "space_group": "Cmcm", "property": "plasma frequency and Fermi velocity", "method": {"name": "r²SCAN", "program": "The DFT code and BoltzTraP2 26.3.1", "known_error": "In our tests on 28 metals, its plasma frequencies missed the measured ones by 13% in the median and were mostly too high, most of all in the magnets Fe and FeSn, at 1.7 and 2.6 times the measured."}, "notes": ["BoltzTraP2 interpolated the bands from 854 irreducible k-points. The sums over the Fermi surface are at 300 K, without spin–orbit coupling. The plasma frequency is Drude's, unscreened. All electrons are taken to have one mean free path λ, which isn't calculated. Correlations that make electrons heavier are left out.", "These are the figures of the magnetic order that is given, and can change much with that order.", "The remaining notes are on the crystal's structure and ground state.", "r²SCAN puts the magnetic metals Cr, Fe and Co too low in energy beside many of their compounds, so one that has been made can seem unstable, most of all where that element is among its competing phases.", "r²SCAN can give a metal moments that are too large, or that the real one lacks, and can choose the wrong order."], "values": {"plasma_frequency_eV": 2.56, "rms_fermi_velocity_1e5_m_per_s": 2.95, "resistivity_times_mean_free_path_1e-16_ohm_m2": 24.8, "lowest_plasma_frequency_eV": 1.51, "highest_plasma_frequency_eV": 3.17, "resistivity_times_mean_free_path_along_best_axis_1e-16_ohm_m2": 17.6, "resistivity_times_mean_free_path_along_worst_axis_1e-16_ohm_m2": 55.7}, "structure": {"cell": {"a": 3.642, "b": 10.804, "c": 7.271}, "sites": [["Y", "4c", 0, 0.4621, 0.25], ["Fe", "8f", 0, 0.1653, 0.054], ["Ga", "4c", 0, 0.7371, 0.25], ["C", "4a", 0, 0, 0]], "relaxed_in": "r²SCAN", "starting_structure": "a calculated one, made by putting other elements into a structure from the Materials Project or the Crystallography Open Database and relaxing it with the learned potential PET-OMat"}, "ground_state": {"method": "r²SCAN", "program": "dft", "energy_above_hull_meV_per_atom": 54, "magnetic_order": "antiferromagnetic"}, "notes_on_the_results": {"notes": ["The plasma frequency is 3.17 eV along c, 2.71 along a and 1.51 along b, with a root mean square of 2.56. On their own k-mesh, these sums have 0.41 states per eV and atom at the Fermi level.", "The resistivity times λ is 17.6 × 10⁻¹⁶ Ω m² along c, 21.5 along a and 55.7 along b, with a harmonic mean of 24.8."]}, "run_times": {"this_property": ["r²SCAN single point with band energies, 8 runs (20 atoms, 300 k-points, spin-polarised): from 31 s (bands at 60 k-points) to 82 s (bands at 320 k-points) on 16 vCPUs (AMD EPYC), summing to 8.6 min.", "BoltzTraP2, band interpolation and Boltzmann transport, 4 runs (20 atoms, 16 bands): from 4 s (60 irreducible k-points) to 9 s (854 irreducible k-points) on 4 vCPUs (AMD EPYC), summing to 22 s.", "Together these used 2.3 vCPU-hours."]}}